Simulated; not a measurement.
{"formula": "TiCoSb", "space_group": "F-43m", "property": "the elastic constants, and the bulk, shear and Young's moduli", "method": {"name": "small strains, starting from the crystal as relaxed in OFR2", "program": "VASP 6.6.1", "run_in": "OFR2", "as_run": ["VASP strained the relaxed crystal, in OFR2."], "in_general": "The cell is strained slightly along each independent direction, its atoms are relaxed, and the elastic constants are read from the stresses, in the ground state's own method and magnetic order. The moduli are Hill's means for a dense polycrystal at 0 K. They say how a perfect crystal gives at first, and nothing of when it yields or breaks. Our DFT code, VASP or ABINIT gives the forces and stresses, and our own scripts fit the constants to them. Outside our DFT code they also relax the atoms, and they correct VASP's stress for its cutoff."}, "notes": ["VASP strained the relaxed crystal, in OFR2."], "values": {"bulk_modulus_in_GPa": 156, "shear_modulus_in_GPa": 83, "Young's_modulus_in_GPa": 211}, "structure": {"cell": {"a": 5.83}, "sites": [["Ti", "4a", 0, 0, 0], ["Co", "4c", 0.25, 0.25, 0.25], ["Sb", "4b", 0.5, 0.5, 0.5]], "relaxed_in": "OFR2", "starting_structure": "a calculated one from the Materials Project"}, "notes_on_the_results": {"notes": ["Elastic constants in GPa (atoms relaxed under strains of about 1%): C₁₁ = 287, C₁₂ = 90.2, C₄₄ = 74.0.", "A polycrystal, by Hill's mean: bulk modulus 156 GPa, shear modulus 82.9 GPa, Young's modulus 211 GPa, Poisson's ratio 0.27."]}, "run_times": {"this_calculation": ["The learned potential PET-OMat, finite-difference Hessian to precondition DFT's relaxation, 2 runs (3 atoms): 9 s each on 4 vCPUs (Intel Xeon).", "VASP, OFR2 relaxation in a fixed cell for the elastic constants, 2 runs (3 atoms, 7×7×7 k-mesh, 3 steps): 1.8 to 1.9 min each on 16 vCPUs (AMD EPYC).", "Together these used 61 vCPU-minutes."]}}